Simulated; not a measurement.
{"formula": "Ba3AlP3", "space_group": "Cmce", "property": "dielectric response", "method": {"name": "r²SCAN perturbation theory for the field, and r²SCAN+rVV10 finite displacements for the vibrations, at 0 K", "program": "dft", "known_error": "In our tests against measurements, in r²SCAN, electronic permittivities of main-group and closed-shell compounds were typically 4% too high (65 crystals), and static ones under 20 were 4% off (85, mostly measured at room temperature)."}, "notes": ["In our tests on crystals that have gaps under 1.5 eV and no Pb or Bi, the electronic permittivity was up to 40% off.", "The indices and the reflectance, at normal incidence, hold well below the gap and above the vibrations, and the polarisability is by Clausius and Mossotti's relation. A single permittivity is a mean over directions, and the single index and the reflectance follow from the mean electronic permittivity. The principal indices are listed lowest first, and the birefringence is their spread.", "Tensors have x along a and y in the plane of a and b, and a Born tensor is that of the atom at its site's listed position, with a row for each direction of the field. An element's sites are numbered in the structure's order.", "The listed frequencies are harmonic, at Γ and transverse, with each degenerate set given once. Stability away from Γ wasn't calculated."], "caution": "Some of these results are doubtful; see the notes after them.", "structure": {"cell": {"a": 19.324, "b": 6.753, "c": 12.98}, "sites": [["Ba", "8f", 0, 0.1619, 0.1561], ["Ba", "16g", 0.1759, 0.1831, 0.8699], ["Al", "8d", 0.4183, 0, 0], ["P", "8f", 0, 0.2032, 0.4081], ["P", "16g", 0.155, 0.1849, 0.6172]], "relaxed_in": "r²SCAN+rVV10", "starting_structure": "a measured one from the Crystallography Open Database"}, "values": {"static_permittivity": 19.7, "electronic_permittivity": 7.77, "ionic_permittivity": 11.9, "refractive_index": 2.79, "principal_refractive_indices": [2.729, 2.775, 2.857], "birefringence": 0.129, "reflectance_below_the_gap": 0.223, "electronic_polarisability_Å3_per_formula_unit": 35.0, "static_permittivity_tensor": [[20.2, 0, 0], [0, 19.7, 0], [0, 0, 19.0]], "electronic_permittivity_tensor": [[8.16, 0, 0], [0, 7.45, 0], [0, 0, 7.7]], "born_charges_e": [{"site": "Ba1", "mean": 2.43, "tensor": [[2.29, 0, 0], [0, 2.41, -0.48], [0, -0.17, 2.61]]}, {"site": "Ba2", "mean": 2.77, "tensor": [[2.91, -0.11, 0.02], [-0.45, 2.72, 0.43], [-0.04, 0.14, 2.67]]}, {"site": "Al", "mean": 2.01, "tensor": [[2.51, 0, 0], [0, 1.74, -0.36], [0, -0.47, 1.77]]}, {"site": "P1", "mean": -3.01, "tensor": [[-3.26, 0, 0], [0, -3.08, 0.58], [0, 0.6, -2.69]]}, {"site": "P2", "mean": -3.48, "tensor": [[-3.69, -0.24, -0.5], [-0.3, -3.26, -0.36], [-0.52, -0.26, -3.51]]}], "infrared_active_frequencies_cm-1": [38, 55, 56, 67, 70, 72, 78, 85, 87, 90, 102, 131, 134, 136, 150, 152, 163, 166, 173, 193, 197, 202, 231, 244, 293, 338, 353, 360, 392, 403], "permittivity_that_each_adds": [0.27, 0.29, 0.08, 0.21, 0.13, 0.32, 0.0, 0.05, 0.02, 0.05, 0.65, 1.98, 3.1, 1.91, 0.85, 0.03, 0.11, 0.01, 0.07, 0.07, 0.0, 0.46, 0.01, 0.02, 0.12, 0.3, 0.44, 0.2, 0.08, 0.05], "other_optical_frequencies_cm-1": [35, 37, 44, 55, 56, 65, 66, 69, 71, 72, 74, 77, 79, 85, 87, 87, 93, 95, 99, 101, 103, 104, 135, 136, 137, 139, 145, 153, 157, 163, 180, 194, 200, 201, 201, 204, 206, 211, 219, 225, 237, 299, 322, 324, 328, 329, 337, 338, 343, 378, 390], "highest_polar_longitudinal_frequency_cm-1": 410}, "ground_state": {"method": "r²SCAN+rVV10", "program": "dft", "energy_above_hull_meV_per_atom": 0, "magnetic_order": "none"}, "notes_on_the_results": {"notes": ["The least direct gap is only 0.95 eV in r²SCAN+rVV10, whose gaps are usually too narrow, so the electronic permittivity and the figures that grow with it may be too large. In our tests r²SCAN's ε∞ was 7% above measurement in GaAs, but 29% in Cu₂O, whose band edge has d states.", "Of the 11.9 that the ions add to the mean permittivity, 3.10 comes from the vibration at 134 cm⁻¹ (kinetic energy 69% P and 25% Ba), 1.98 from that at 131 cm⁻¹ (53% P, 29% Ba and 18% Al) and 1.91 from that at 136 cm⁻¹ (71% P and 25% Ba). The lowest vibration that adds 0.1 or more is at 38 cm⁻¹ (72% Ba and 22% P), and adds 0.27. The polar vibrations' mean frequency, weighted by what each adds and taken over inverse squares, is 110 cm⁻¹.", "The lowest optical vibration's kinetic energy is 76% Ba and 19% P, and the highest one's 61% Al and 38% P.", "The structure's symmetry forbids piezoelectricity.", "The remaining notes are on the crystal's structure and ground state.", "At its size, the gap in r²SCAN+rVV10 is typically 20 to 40% too narrow, by our tests, and can be under half the real one."]}, "run_times": {"this_property": ["r²SCAN+rVV10 finite-difference Γ-point phonons with their ground state (28 atoms, 45 k-points): 7.9 min on 16 vCPUs (AMD EPYC).", "r²SCAN DFPT permittivity and Born charges with their ground state (28 atoms, 45 k-points, further k-points of its own for the field's response): 2.0 min on 16 vCPUs (AMD EPYC).", "Together these used 2.6 vCPU-hours."]}}